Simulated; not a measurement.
{"material": "amorphous As₃₂Ge₁₈Se₃₁S₁₉", "nominal_atomic_percent": {"As": 32.0, "Ge": 18.0, "S": 19.0, "Se": 31.0}, "how_its_cells_were_made": "A learned potential (a NEP) cooled 6 melts of about 100 atoms (starting temperature 1200 K) at 0.7 K/ps, under 0.3 GPa, and another, PET-MAD, annealed them. VASP, in r²SCAN+rVV10 without spin, then relaxed each glass's atoms and volume at 0 K. The melts were cooled under a load, which was chosen to bring six trial glasses near their measured densities. So fast a quench leaves more disorder than a real glass has, and the composition may really crystallise or unmix.", "cell": "Number 5 of 6. One cell's values scatter about the glass's.", "atoms_in_the_cell": {"As": 32, "Ge": 18, "S": 19, "Se": 31}, "structure": {"method": "A learned potential's quench, last relaxed in r²SCAN+rVV10 by our DFT code.", "cubic_cell_side_angstrom": 14.1, "positions_angstrom": {"As": [[13.41, 11.75, 8.41], [13.66, 10.56, 5.15], [0.48, 12.52, 11.63], [8.83, 7.43, 5.29], [0.01, 9.32, 12.71], [5.76, 13.5, 11.42], [8.96, 13.24, 6.04], [12.59, 0.49, 13.09], [10.63, 3.85, 13.97], [1.07, 11.9, 6.61], [12.93, 2.82, 13.84], [7.21, 10.79, 13.61], [7.16, 2.69, 13.22], [6.95, 10.74, 2.04], [13.82, 3.91, 11.79], [1.03, 2.05, 10.89], [10.15, 6.97, 9.44], [7.8, 3.3, 5.72], [8.16, 9.84, 5.82], [6.71, 1.66, 1.43], [3.74, 3.04, 9.59], [11.93, 10.33, 6.95], [1.96, 6.82, 3.21], [6.02, 12.51, 3.67], [6.79, 3.96, 2.33], [0.76, 13.85, 13.78], [13.15, 8.31, 7.74], [0.86, 5.24, 1.59], [7.58, 4.91, 0.17], [6.1, 12.98, 13.83], [3.96, 4.91, 0.66], [13.33, 0.4, 10.72]], "Ge": [[8.86, 3.33, 3.5], [5.98, 9.33, 4.79], [2.22, 4.64, 8.42], [3.42, 7.92, 9.81], [3.66, 10.77, 10.37], [4.09, 13.32, 2.24], [11.57, 5.21, 5.6], [1.03, 3.95, 5.67], [5.48, 1.67, 7.35], [0.97, 0.52, 4.23], [6.41, 7.69, 7.74], [8.3, 0.0, 9.07], [10.76, 4.98, 11.76], [11.4, 0.82, 4.11], [9.37, 1.62, 6.57], [10.75, 8.75, 12.13], [10.37, 9.99, 1.01], [13.78, 8.71, 0.9]], "S": [[4.66, 11.17, 4.84], [3.99, 6.0, 2.71], [2.77, 5.24, 6.34], [8.3, 6.5, 7.37], [6.08, 1.9, 5.19], [12.32, 10.09, 2.04], [9.39, 2.21, 12.97], [9.57, 12.55, 8.13], [3.24, 9.06, 11.74], [8.87, 5.54, 10.73], [9.26, 1.96, 8.79], [3.49, 9.67, 8.42], [6.34, 13.8, 8.03], [7.19, 9.77, 7.84], [2.13, 5.83, 13.85], [12.18, 10.42, 12.57], [0.24, 14.02, 6.25], [9.58, 1.25, 2.87], [13.6, 4.86, 4.39]], "Se": [[11.15, 7.8, 5.24], [5.64, 6.15, 13.55], [11.06, 12.73, 4.97], [3.99, 11.97, 0.26], [12.96, 6.44, 1.21], [5.54, 6.81, 9.76], [9.7, 7.94, 0.05], [0.61, 8.51, 5.89], [14.09, 9.73, 9.48], [2.14, 1.52, 12.96], [2.04, 12.73, 3.27], [13.26, 0.89, 2.7], [10.41, 5.04, 3.36], [2.56, 12.86, 10.46], [4.97, 7.5, 5.87], [0.2, 3.48, 7.84], [8.15, 13.81, 11.39], [1.75, 8.95, 2.08], [11.96, 3.56, 10.3], [9.1, 10.57, 2.97], [4.29, 1.5, 1.59], [12.18, 6.98, 11.34], [9.36, 9.08, 10.22], [5.94, 3.59, 8.59], [5.86, 8.7, 2.48], [2.33, 2.44, 4.34], [11.59, 2.22, 6.0], [9.43, 11.66, 13.61], [5.98, 11.27, 10.59], [1.54, 6.51, 9.79], [3.2, 1.42, 7.88]]}}, "density": {"method": "The volume that VASP's r²SCAN+rVV10 gave after the learned potential's quench.", "known_error": "It was about 4% under the measured density in 32 chalcogenide glasses and films.", "g_per_cm3": 4.01}, "thermal_conductivity": {"method": "Calculated by the harmonic theory of Allen and Feldman, in r²SCAN+rVV10 without spin, by our plane-wave PAW DFT code. That relaxed the cell's atoms again at its volume, to 0.003 eV/Å, and found its force constants by perturbation theory, at 300 eV and Γ. They were interpolated to 4×4×4 wavevectors, with the long-ranged forces of the Born charges. A mode's diffusivity sums its couplings to the others by the heat flux, and we gave that sum's delta function a Gaussian's standard deviation of 0.49 meV, which is four spacings of the lower half of the modes. The modes have Bose–Einstein statistics, and the structure is frozen at every temperature. Anharmonicity, the long free paths of sound waves, any electrons' heat and a film's interfaces are left out.", "known_error": "It usually reads low, and it failed its check on changes. For about 35 chalcogenide glasses and films at room temperature, it gave a median of about 0.75 of the measured value, and 0.6 to 1.15 for eight in ten. Most bulk selenides read about 0.7, as did Ge₂Sb₂Te₅, the best-measured film, while one laboratory's films and two Te-rich glasses mostly read high. It followed the changes among bulk Ge–Ga–Se glasses, but among like tellurides it did worse than assuming none. Other temperatures are unchecked, and many such glasses soften or crystallise below 600 K.", "at_300_k_w_per_m_k": 0.153, "along_x_y_and_z_at_300_k_w_per_m_k": [0.179, 0.143, 0.137], "by_temperature_w_per_m_k": {"100 K": 0.136, "150 K": 0.145, "200 K": 0.15, "250 K": 0.152, "300 K": 0.153, "400 K": 0.154, "500 K": 0.155, "600 K": 0.155}}, "dielectric_response": {"method": "Perturbation theory in r²SCAN+rVV10 by our DFT code, on one shifted k-point, with the ions' part from the harmonic modes at Γ. One soft mode can dominate that part in a cell.", "known_error": "These weren't checked against measurements, and defect levels in a quenched cell's gap can inflate them. In 99 chalcogenide cells the electronic constant was a median 6% above that of a method in VASP, and the static one 9%.", "electronic_dielectric_constant": 7.6, "static_dielectric_constant": 11.1, "mean_born_charges_e": {"As": 0.69, "Ge": 2.45, "S": -1.48, "Se": -1.23}}, "run_times": ["r²SCAN+rVV10 relaxation, perturbation theory with a field and Allen–Feldman sums in our DFT code (100 atoms): 898 s on 16 vCPUs (AMD EPYC)."]}